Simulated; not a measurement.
{"formula": "CdSeO4·H2O", "space_group": "P2_1/c", "property": "orbital make-up of the electronic states", "method": {"name": "r²SCAN, with Löwdin's projections of the states", "program": "our DFT code", "known_error": "In our tests on 61 crystals, our DFT code and VASP agreed within 0.05 eV on a centre and 1 point on a share nine times in ten, but another choice of orbitals often changes a share by 10 to 60% of itself, and typically moves a centre by 0.1 eV, or by 0.3 for an early metal's d and 0.7 for a metal's p."}, "notes": ["Our DFT code projects the states on free atoms' orbitals, made orthogonal by Löwdin's method, and our own script averages over energy, so counts and shares are approximate.", "A shell's centre is the mean energy of the middle 80% of its filled states, over all its element's atoms, and its marks are the means around their 10% and 90% points. Its count includes its share of the bonds, so a formally empty shell has one too.", "What a shell has below the lowest energy that is counted, as in the 2s bands of N, O and F, is left out, so its count can be short.", "In our tests against measurement (in arXiv:1505.05245 and arXiv:2007.11150), r²SCAN put the d states of Zn and Cd 1.6 to 3.2 eV too high.", "Energies are from the valence-band top, and states are counted down to −12 eV, or −17 for Cd 4d. A shell may have gaps between its marks, so its centre is a mean and needn't be a level. Weight in a distant band can pull a mark far out, and the centre too.", "The shares of the highest filled and the lowest empty state are means over any states that are degenerate with them. Those within 0.3 eV can differ, since a flatter band nearby can outweigh that state.", "These states are calculated without spin–orbit coupling, which would split Se 4p.", "The remaining notes are on the crystal's structure and ground state.", "The gap in r²SCAN is typically 20 to 30% too narrow, by our tests."], "caution": "Some of these results are doubtful; see the notes after them.", "structure": {"cell": {"a": 7.69, "b": 7.693, "c": 8.229, "beta": 120.88}, "sites": [["Cd", "4e", 0.208, 0.237, 0.2586], ["H", "4e", 0.1998, -0.0119, 0.5156], ["H", "4e", 0.4159, 0.0703, 0.6157], ["Se", "4e", 0.2627, 0.6161, 0.5174], ["O", "4e", 0.1092, 0.7246, 1.0012], ["O", "4e", 0.1174, 0.0105, 0.8358], ["O", "4e", 0.2704, 0.101, 0.5406], ["O", "4e", 0.343, 0.5065, 0.7169], ["O", "4e", 0.4576, 0.6958, 0.5142]], "relaxed_in": "r²SCAN", "starting_structure": "a measured one from the Crystallography Open Database"}, "values": {"filled_shells": {"Cd 4d": {"electrons_per_atom": 10.0, "centre_eV": -5.75, "lower_mark_eV": -6.5, "upper_mark_eV": -3.9}, "H 1s": {"electrons_per_atom": 0.4, "centre_eV": -6.72, "lower_mark_eV": -7.7, "upper_mark_eV": -3.9}, "Se 4p": {"electrons_per_atom": 1.4, "centre_eV": -5.13, "lower_mark_eV": -6.5, "upper_mark_eV": -3.0}, "O 2p": {"electrons_per_atom": 5.0, "centre_eV": -2.5, "lower_mark_eV": -6.5, "upper_mark_eV": -0.4}}, "shares_within_0.3_eV_of_the_valence_band_top_percent": {"O 2p": 94, "Cd 4d": 5, "the rest": 1}, "shares_within_0.3_eV_of_the_conduction_band_bottom_percent": {"O 2p": 19, "H 1s": 7, "the rest": 74}, "shares_of_the_highest_filled_state_percent": {"O 2p": 92, "Cd 4d": 7, "the rest": 1}, "shares_of_the_lowest_empty_state_percent": {"O 2p": 16, "H 1s": 7, "the rest": 76}}, "ground_state": {"method": "r²SCAN", "program": "our DFT code", "energy_above_hull_meV_per_atom": 0, "magnetic_order": "none"}, "notes_on_the_results": {"notes": ["The rest of the states lies in shells that aren't named, such as most elements' outer s, or in no orbital, as between the atoms. At the conduction-band bottom it is so large that the named shells are a poor description. Most metals' empty p shells aren't projected on, so their neighbours' counts and shares take in part of that weight."]}, "run_times": {"this_property": ["Our DFT code, r²SCAN single point with density of states (36 atoms, 4×4×4 k-mesh, 8×8×8 k-mesh for the density of states): 76 s on 16 vCPUs (AMD EPYC)."]}}